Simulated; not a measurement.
{"formula": "CuCo4AlSe8", "space_group": "F-43m", "property": "dielectric response", "method": {"name": "r²SCAN perturbation theory, at 0 K", "program": "dft", "known_error": "In our tests against measurements, in r²SCAN, electronic permittivities over 5, in transition metals' compounds, were typically 16% too high (12 crystals), and static ones under 20 in those compounds were 13% off (10, mostly measured at room temperature)."}, "notes": ["In our tests on crystals that have gaps under 1.5 eV and no Pb or Bi, the electronic permittivity was up to 40% off.", "Our six compounds of Cu had electronic permittivities 15 to 38% too high.", "The indices and the reflectance, at normal incidence, hold well below the gap and above the vibrations, and the polarisability is by Clausius and Mossotti's relation.", "Tensors have x along a and y in the plane of a and b, and a Born tensor is that of the atom at its site's listed position, with a row for each direction of the field. An element's sites are numbered in the structure's order.", "The listed frequencies are harmonic, at Γ and transverse, with each degenerate set given once. Stability away from Γ wasn't calculated.", "The static permittivity is for a cell that keeps its shape, so it leaves out any part from a piezoelectric strain.", "The remaining notes are on the crystal's structure and ground state.", "r²SCAN puts Cu's and Ag's filled d levels too high, so such a compound's gap is typically 0.6 to 1.1 eV too narrow, and can close."], "caution": "Some of these results are doubtful; see the notes after them.", "values": {"static_permittivity": 16.6, "electronic_permittivity": 16.0, "ionic_permittivity": 0.59, "refractive_index": 4.0, "principal_refractive_indices": [4.003, 4.003, 4.003], "birefringence": 0.0, "reflectance_below_the_gap": 0.36, "electronic_polarisability_Å3_per_formula_unit": 50.8, "static_permittivity_tensor": [[16.6, 0, 0], [0, 16.6, 0], [0, 0, 16.6]], "electronic_permittivity_tensor": [[16.0, 0, 0], [0, 16.0, 0], [0, 0, 16.0]], "born_charges_e": [{"site": "Cu", "mean": 0.17}, {"site": "Co", "mean": 0.13, "tensor": [[0.13, 0.31, 0.31], [0.31, 0.13, 0.31], [0.31, 0.31, 0.13]]}, {"site": "Al", "mean": 2.34}, {"site": "Se1", "mean": -1.09, "tensor": [[-1.09, -0.15, -0.15], [-0.15, -1.09, -0.15], [-0.15, -0.15, -1.09]]}, {"site": "Se2", "mean": 0.33, "tensor": [[0.33, 0.22, 0.22], [0.22, 0.33, 0.22], [0.22, 0.22, 0.33]]}], "infrared_active_frequencies_cm-1": [111, 136, 185, 214, 286, 300, 354], "permittivity_that_each_adds": [0.09, 0.01, 0.06, 0.03, 0.01, 0.0, 0.4], "other_optical_frequencies_cm-1": [116, 153, 165, 189, 233, 249, 265, 270, 300], "highest_polar_longitudinal_frequency_cm-1": 358}, "structure": {"cell": {"a": 10.072}, "sites": [["Cu", "4a", 0, 0, 0], ["Co", "16e", 0.6278, 0.6278, 0.6278], ["Al", "4c", 0.25, 0.25, 0.25], ["Se", "16e", 0.3876, 0.3876, 0.3876], ["Se", "16e", 0.8614, 0.8614, 0.8614]], "relaxed_in": "r²SCAN", "starting_structure": "a guess, made by putting other elements into a structure that a learned potential had relaxed, and scaling its cell"}, "ground_state": {"method": "r²SCAN", "program": "dft", "energy_above_hull_meV_per_atom": 16, "magnetic_order": "none"}, "notes_on_the_results": {"notes": ["The k-mesh may be coarse for the vibrations. It wasn't refined further, since a small error in their forces would change the static permittivity by under 4%.", "The least direct gap is only 0.88 eV in r²SCAN, whose gaps are usually too narrow, so the electronic permittivity and the figures that grow with it may be too large. In our tests r²SCAN's ε∞ was 7% above measurement in GaAs, but 29% in Cu₂O, whose band edge has d states.", "Of the 0.59 that the ions add to the mean permittivity, 0.40 comes from the vibration at 354 cm⁻¹ (kinetic energy 76% Al and 19% Se), 0.09 from that at 111 cm⁻¹ (64% Cu and 31% Se) and 0.06 from that at 185 cm⁻¹ (64% Se, 24% Cu and 11% Co). The polar vibrations' mean frequency, weighted by what each adds and taken over inverse squares, is 214 cm⁻¹.", "The lowest optical vibration's kinetic energy is 64% Cu and 31% Se, and the highest one's 76% Al and 19% Se."]}, "run_times": {"this_property": ["r²SCAN DFPT Γ-point phonons, permittivity and Born charges with their ground state (14 atoms, 5×5×5 k-mesh, further k-points of its own for the field's response): 94 s on 16 vCPUs (Intel Xeon)."]}}